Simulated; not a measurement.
{"formula": "Cs2NaAsBr6", "space_group": "Fm-3m", "property": "band gap", "method": {"name": "HSE06, without phonons or spin–orbit coupling, but for the values that name the coupling", "program": "dft", "known_error": "In our tests on 150 semiconductors to which it gave 1 to 4 eV, HSE06 missed the measured gap by 0.3 eV on average, and was up to about 1 eV too narrow in ionic ones."}, "values": {"band_gap_eV": 3.19, "gap_type": "indirect", "valence_top_at": "W", "conduction_bottom_at": "L", "least_direct_gap_eV": 3.44, "least_direct_gap_at": "L", "band_gap_with_spin_orbit_eV": 3.15}, "structure": {"cell": {"a": 10.988}, "sites": [["Cs", "8c", 0.25, 0.25, 0.25], ["Na", "4a", 0, 0, 0], ["As", "4b", 0.5, 0.5, 0.5], ["Br", "24e", 0.2597, 0, 0]], "relaxed_in": "r²SCAN+rVV10", "starting_structure": "a calculated one from the Materials Project"}, "ground_state": {"method": "r²SCAN+rVV10", "program": "dft", "energy_above_hull_meV_per_atom": 25, "band_gap_eV": 2.72, "magnetic_order": "none"}, "notes_on_the_results": {"notes": ["The gap with spin–orbit coupling is HSE06's, less the 0.04 eV that the coupling takes from the gap in r²SCAN on this structure."]}, "run_times": {"this_property": ["HSE06 single point with band energies (10 atoms, 3×3×3 k-mesh, bands at 3 k-points): 10 s on 16 vCPUs (AMD EPYC).", "r²SCAN single point (10 atoms, 3×3×3 k-mesh): 6 s on 4 vCPUs (Intel Xeon).", "r²SCAN single point (10 atoms, 5×5×5 k-mesh): 6 s on 4 vCPUs (AMD EPYC 9R45).", "r²SCAN single point with band energies, 2 runs (10 atoms, 3×3×3 k-mesh): 5 s (bands at 13 k-points) and 7 s (bands at 22 k-points) on 4 vCPUs (Intel Xeon).", "r²SCAN+SOC single point with band energies (10 atoms, 3×3×3 k-mesh, with a search for the band edges over many further k-points): 4 s on 16 vCPUs (AMD EPYC).", "Together these used 5.3 vCPU-minutes.", "Of these, the runs added for a study of the band edges with spin–orbit coupling (methods run: r²SCAN, r²SCAN+SOC) used 2.7 vCPU-minutes.", "A calculation may also rest on runs that weren't added for it."]}}